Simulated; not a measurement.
{"series": "Core levels of the products of the adsorption of the hydrides of group 16 on bare monoclinic HfO₂(-111)", "what_changes": "the element", "about": "These values are gathered from the members' own records, and the series may have further members that aren't given here. A pair of members is compared in the methods that have both. The methods disagree on it if two put it in opposite orders, each by more than any stated margin, and it's otherwise too close to tell if one is within that margin. Signs are counted likewise. A percentage is null where the mean size is within the margin. Agreement between methods doesn't show that they're right.", "quantities": [{"quantity": "shift of the named atom's line from the free molecule's, in eV", "methods_and_checks": ["Plane-wave PAW DFT in VASP 6.6.1, as the difference of total energies with and without a core hole, corrected on a surface for the hole's periodic images. Each functional takes the same structure, which r²SCAN+rVV10 in our DFT code relaxed, mostly from a learned potential's proposal. Each element's binding energies are tied to one measured line, so the functionals' agreement on their size shows little, and it's their changes between members that test them. The runs have a frozen core, and on our test molecules r²SCAN's 2p shifts of Al, Si, P and S were on average 6 to 7% larger than all-electron PySCF's, by up to 0.6 eV, and some metals' were off by as large a share or more. A small shift whose initial- and final-state parts nearly cancel can be off by a larger one. A member with unlike atoms of an element gives the sort that its note names. Unless the quantity names an element, that atom can be of another element from one member to the next, as the one that binds comes first. Outside metals each face has its own zero, its vacuum level, so a change of binding energy between faces includes that of their potentials, and spectra wouldn't show it as it stands. Members can differ in their site and coverage, and their own records have the known errors."], "members": [{"member": "H2O", "note": "1s of O in OH, bonded to H, and to Hf of the surface; counted from free H2O's O bonded to 2 H; its sort is unchecked against measurements", "r²SCAN": -3.79, "HSE06": -3.83, "PBEsol": -3.71}, {"member": "H2S", "note": "2p3/2 of S in SH, bonded to H, and to Hf of the surface; counted from free H2S's S bonded to 2 H; its sort is unchecked against measurements", "r²SCAN": -3.43, "HSE06": -3.42, "PBEsol": -3.35}, {"member": "H2Se", "note": "3d5/2 of Se in HSe, bonded to H, and to 2 Hf of the surface; counted from free H2Se's Se bonded to 2 H; its sort is unchecked against measurements", "r²SCAN": -2.97, "HSE06": -2.93, "PBEsol": -2.88}], "agreement": {"margin": 0.1, "all methods": {"on_each_member's_sign": {"agree": 3, "disagree": 0}, "on_each_pair's_order": {"agree": 3, "disagree": 0}}, "HSE06 against r²SCAN": {"on_each_member's_sign": {"agree": 3, "disagree": 0}, "on_each_pair's_order": {"agree": 3, "disagree": 0}, "mean_difference": 0.00333, "mean_absolute_difference_as_percent_of_the_mean_size": 0.9, "mean_absolute_difference_in_changes_between_members_as_percent_of_their_mean_size": 9.8}, "PBEsol against r²SCAN": {"on_each_member's_sign": {"agree": 3, "disagree": 0}, "on_each_pair's_order": {"agree": 3, "disagree": 0}, "mean_difference": 0.0833, "mean_absolute_difference_as_percent_of_the_mean_size": 2.5, "mean_absolute_difference_in_changes_between_members_as_percent_of_their_mean_size": 1.2}}}, {"quantity": "shift from the substrate's own line, of a surface atom that the species has changed, in eV", "methods_and_checks": ["Plane-wave PAW DFT in VASP 6.6.1, as the difference of total energies with and without a core hole, corrected on a surface for the hole's periodic images. Each functional takes the same structure, which r²SCAN+rVV10 in our DFT code relaxed, mostly from a learned potential's proposal. Each element's binding energies are tied to one measured line, so the functionals' agreement on their size shows little, and it's their changes between members that test them. The runs have a frozen core, and on our test molecules r²SCAN's 2p shifts of Al, Si, P and S were on average 6 to 7% larger than all-electron PySCF's, by up to 0.6 eV, and some metals' were off by as large a share or more. A small shift whose initial- and final-state parts nearly cancel can be off by a larger one. A member with unlike atoms of an element gives the sort that its note names. Unless the quantity names an element, that atom can be of another element from one member to the next, as the one that binds comes first. Outside metals each face has its own zero, its vacuum level, so a change of binding energy between faces includes that of their potentials, and spectra wouldn't show it as it stands. Members can differ in their site and coverage, and their own records have the known errors."], "members": [{"member": "H2O", "note": "4f7/2 of surface Hf bonded to 6 O, and to O of the species; its sort is unchecked against measurements", "r²SCAN": -0.17, "HSE06": -0.17, "PBEsol": -0.16}, {"member": "H2S", "note": "4f7/2 of surface Hf bonded to 6 O, and to S of the species; its sort is unchecked against measurements", "r²SCAN": -0.11, "HSE06": -0.11, "PBEsol": -0.1}, {"member": "H2Se", "note": "4f7/2 of surface Hf bonded to 6 O, and to Se of the species; its sort is unchecked against measurements", "r²SCAN": 0.0, "HSE06": 0.01, "PBEsol": 0.01}], "agreement": {"margin": 0.1, "all methods": {"on_each_member's_sign": {"agree": 1, "disagree": 0, "too_close_to_tell": 2}, "on_each_pair's_order": {"agree": 2, "disagree": 0, "too_close_to_tell": 1}}, "HSE06 against r²SCAN": {"on_each_member's_sign": {"agree": 2, "disagree": 0, "too_close_to_tell": 1}, "on_each_pair's_order": {"agree": 2, "disagree": 0, "too_close_to_tell": 1}, "mean_difference": 0.00333, "mean_absolute_difference_as_percent_of_the_mean_size": null, "mean_absolute_difference_in_changes_between_members_as_percent_of_their_mean_size": 5.9}, "PBEsol against r²SCAN": {"on_each_member's_sign": {"agree": 1, "disagree": 0, "too_close_to_tell": 2}, "on_each_pair's_order": {"agree": 2, "disagree": 0, "too_close_to_tell": 1}, "mean_difference": 0.01, "mean_absolute_difference_as_percent_of_the_mean_size": null, "mean_absolute_difference_in_changes_between_members_as_percent_of_their_mean_size": 0.0}}}]}